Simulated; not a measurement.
{"formula": "RuCu2Al3", "space_group": "P4/mmm", "property": "optical response and colour of a metal", "method": {"name": "r²SCAN", "program": "dft", "known_error": "In our tests on 21 metals, its reflectance near 633 nm missed the measured one by 4 percentage points in the median, but by 19 to 28 in copper, TiN and AuAl₂, and in an earlier test by 38 in VN."}, "notes": ["The spectrum is that of independent particles, without local fields or spin–orbit coupling. The free electrons' damping isn't calculated, but taken as 0.1 eV. The transitions between bands are smeared by 0.1 eV, and their lifetimes, which would smooth peaks and dips, are left out.", "A reflectance is a flat surface's at normal incidence, and the colour is that of its mirror reflection in daylight. They and ε are means over polarisations. The film is free-standing and has that mean ε, and the sunlight is AM1.5G. The sphere is far smaller than the wavelength, and a value for a range is a mean over photon energy. The dip is the lowest clear local minimum from 390 to 750 nm, and its place is only rough.", "r²SCAN puts the filled d bands of Cu too high, so any transitions from them begin too low, in a true metal by some tenths of an eV.", "The lowest plasmon is taken as the first energy at which ε₁ rises through zero with an ε₂ under 2, or under 5 if that zero is sharp. The strongest peak of energy loss can lie far higher. Over 8 eV ε₁ often grazes zero, so the plasmon can be many eV wide, and another zero could have counted. Its energy hasn't been tested against measurement."], "values": {"unscreened_plasma_energy_of_free_electrons_eV": 5.56, "least_unscreened_plasma_energy_over_polarisations_eV": 4.33, "polarisation_of_plasmon_and_onset": "across c", "lowest_plasmon_eV": 19.28, "interband_onset_eV": null, "reflectance_percent": {"450 nm": 48, "550 nm": 49, "633 nm": 56, "650 nm": 56}, "permittivity_at_633_nm": {"ε1": -2.6, "ε2": 18}, "dip_in_reflectance": {"wavelength_nm": 510, "reflectance_percent": 44}, "interband_ε2": {"0.5 eV": 42, "0.75 eV": 29, "1 eV": 27, "1.25 eV": 25, "1.5 eV": 20, "2 eV": 17, "3 eV": 16, "5 eV": 9.8}, "plasmonic_quality_−ε1/ε2_at_633_nm": 0.14, "colour_CIELAB": {"L*": 76, "a*": 7, "b*": 2, "C*": 7}, "sunlight_absorbed_by_an_opaque_piece_percent": 40, "daylight_through_a_10_nm_film_percent": 30, "width_of_hyperbolic_range_eV": 0.0, "absorption_of_a_small_sphere_in_water_um2_per_um3": {"400 to 700 nm": 16, "700 to 1350 nm": 5.4}, "mean_interband_ε2_from_800_to_2500_nm": 27}, "structure": {"cell": {"a": 3.014, "c": 8.641}, "sites": [["Ru", "1a", 0, 0, 0], ["Cu", "2g", 0, 0, 0.3332], ["Al", "1d", 0.5, 0.5, 0.5], ["Al", "2h", 0.5, 0.5, 0.16]], "relaxed_in": "r²SCAN", "starting_structure": "a calculated one from the Alexandria database"}, "ground_state": {"method": "r²SCAN", "program": "dft", "energy_above_hull_meV_per_atom": 37, "magnetic_order": "none"}, "notes_on_the_results": {"notes": ["The free electrons' plasma energy is 5.56 eV (6.1 across c and 4.3 along c). The plasmon is given for light polarised across c, where the crystal conducts best. That polarisation's ε₁ first rises through zero at 2.35 eV, but with an ε₂ of 11 that is too damped to count as a plasmon. The lowest zero that is sharp, or has little loss, is the plasmon at 19.28 eV.", "Up to 8 eV, the mean ε₂ of the transitions between bands has a local peak of 16 at 2.8 eV. For light polarised across c, the ε₂ of the transitions between bands is already over 1 at 0.3 eV, the lowest energy that is looked at, so no onset is given. A clear window, in which it stays under 1 just above the plasmon, is looked for only where the plasmon lies under 5 eV.", "At 633 nm, by axis, ε is −5.3 + 16i across c and 2.6 + 23i along c. Depending on the polarisation, it reflects 58% across c and 54% along c, a contrast of 4 points.", "Between 0.5 and 5 eV, a small sphere of it in water absorbs with its most prominent peak at 2.30 eV, where its cross-section for each volume is 18 μm² per μm³ and ε is −1.1 + 11i for the polarisation that absorbs most. By 5 eV that cross-section has risen further, to 49. The sphere's plasmon needs ε₁ near −3.5 and a small ε₂.", "From 1.06 eV to 2.35 eV, ε₁ is negative for one polarisation and positive for another, and that is the widest of several such stretches. But to count as hyperbolic it has to be larger in size than ε₂ in both, and no such range is 0.05 eV wide. Within that stretch it comes nearest at 1.44 eV, where ε is −14 + 21i across c and 9.2 + 23i along c."]}, "run_times": {"this_property": ["r²SCAN single point with independent-particle optics (6 atoms, 726 k-points, 363-point k-mesh for the optics, 63 bands, k·p interpolation between the k-points): 38 s on 4 vCPUs (AMD EPYC)."]}}